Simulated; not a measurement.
{"material": "amorphous SiO₂/largely crystalline HfO₂ with an oxide layer of 75% Ge and 25% Po", "family": "dipole layers between amorphous silica and largely crystalline hafnia", "design": {"dopant": "Po", "codopant": "Ge", "share": 75}, "added_cations_1e14_per_cm2": {"Ge": 5.44, "Po": 1.81}, "method": "Learned potentials made this structure. NEP89 quenched the two films, and PET-MAD relaxed them, and then, with every mass set to 25 u, melted the middle of the stack at 5000 K, held it at 3200 K for 4.5 ps, cooled it to 1400 K in 9 ps and then to 100 K, and relaxed it. r²SCAN at 500 eV (PAW, Γ point, dipole correction) then relaxed it for up to 12 steps, towards 0.12 eV/Å. Atoms tagged 0 stayed where the potentials put them, and those tagged 2 moved as one body. The undoped stacks' and crystalline oxides' values were calculated beforehand in the DFT code, with the same PAW files. A threshold shift is the vacuum step of a blank, which is the same stack with a layer of HfO₂, less this stack's.", "check_against_measurements": "This method missed its check: for six elements, differences between mean shifts were 0.32 V off, where 0.25 was allowed and predicting no change gives 0.44. That supports a large change's direction, and not its size. The other quantities are unchecked. No measured shift was compared for Ge. No measured shift was compared for Po.", "limits": "There is no silicon channel, gate metal or fixed charge, and the layer was put at the interface by hand. The potentials have no explicit long-range electrostatics. PET-MAD's energies favour large dipoles more than r²SCAN's do, so it probably exaggerates differences between layers. The slab's free faces can set its gap. The melt's height is fixed by an assumed volume for each oxide, which the added thickness mostly repeats.", "note": "This is one small glass. Its step scatters from glass to glass by 0.6 to 1.2 V, depending on the layer, so only the mean of many is a prediction. A state's shares are as the DFT code divides it among the atoms, and another division would give other shares.", "zero_of_the_shifts": "The blank only adds HfO₂ to HfO₂, which should shift nothing, yet its vacuum step lies 0.26 ± 0.05 V from that of the stack with no layer, for an unknown cause. So the zero of these shifts is unsure by about that much, and those from the blank were mostly more negative than the measured ones.", "threshold_shift_of_all_cells_V": {"mean": -0.609, "standard_error": 0.074, "cells": 126, "mean_from_the_stack_with_no_layer": -0.348}, "r2SCAN": {"vacuum_step_hafnia_less_silica_eV": -0.698, "slab_gap_eV": 3.228, "highest_filled_state_shares": {"O": 0.95, "Si": 0.01, "Hf": 0.04, "Po": 0.0, "Ge": 0.0}, "lowest_empty_state_shares": {"O": 0.51, "Si": 0.01, "Hf": 0.03, "Po": 0.42, "Ge": 0.03}, "threshold_shift_V": -1.005, "largest_force_left_eV_per_angstrom": 0.092, "dopants": {"Ge": {"effective_coordination_number": 4.35, "oxygen_bond_angstrom": 1.793, "share_of_its_oxygens_on_Si": 0.3, "share_of_its_oxygens_on_Hf": 0.48}, "Po": {"effective_coordination_number": 3.67, "oxygen_bond_angstrom": 2.085, "share_of_its_oxygens_on_Si": 0.25, "share_of_its_oxygens_on_Hf": 0.5}}, "Si_O_Si_bridges": 42, "oxygens_on_one_Si": 12, "O_O_bonds": 0}, "structure_from_the_learned_potentials": {"cell_angstrom": [10.5, 10.5, 29.0], "elements": "O O O O O Si Si Si Si O Si Si O O O O O O O O Si Si O O Si Si O O O O Si O O Si Si O O Si O O Si Si Si Si O Si O O O O O O Si Si O O O Si O O O O O Si O O O O O Si O O Hf O Hf Hf Hf Hf O O O O O O O O O O O Hf O O O O O O O O O O O O O O Hf Hf Hf O O O O O Hf Hf Hf O O O O O Hf Hf Hf Hf Hf Hf O Hf O Hf Hf O O O O O Hf Hf O O Hf O O O O Po O Ge Ge O O O Ge O O O O O Ge O O Ge O O Ge O Po O", "tags": "011010011110010011100101011000111100001111111011100001110000000000111001221111211121211221222121121212211212212121211212122122221122111121222112111111111111111111111111", "positions_angstrom": [[1.5, 6.109, 8.524], [1.164, 10.206, 11.218], [7.702, 8.363, 15.248], [9.453, 1.032, 5.198], [9.098, 6.314, 14.774], [4.208, 8.184, 6.203], [9.647, 2.476, 5.992], [9.662, 4.969, 14.08], [8.367, 7.09, 15.989], [3.561, 9.542, 10.281], [7.081, 4.105, 9.452], [3.072, 6.487, 8.391], [7.533, 4.379, 7.894], [9.648, 5.117, 12.447], [8.498, 3.562, 5.579], [2.8, 2.696, 7.517], [2.274, 1.795, 9.795], [0.625, 3.772, 10.657], [9.376, 7.729, 17.116], [9.347, 2.106, 7.556], [7.524, 4.675, 6.308], [9.809, 4.732, 10.892], [7.769, 8.031, 7.636], [2.447, 2.707, 12.279], [6.704, 9.218, 7.666], [0.158, 6.999, 8.909], [10.019, 4.98, 18.29], [3.265, 4.152, 5.432], [8.193, 6.123, 5.923], [9.105, 8.671, 5.396], [2.122, 3.138, 10.737], [9.922, 1.208, 13.56], [9.494, 0.403, 9.637], [8.688, 0.608, 12.7], [9.963, 10.041, 5.709], [0.976, 9.902, 5.19], [5.645, 8.907, 6.481], [2.952, 1.328, 8.381], [5.881, 0.288, 10.84], [3.322, 4.158, 10.331], [4.353, 5.38, 10.657], [2.641, 9.679, 11.604], [10.238, 9.777, 10.574], [6.473, 1.774, 11.022], [9.897, 6.033, 9.934], [2.338, 2.895, 5.96], [9.188, 9.794, 11.846], [3.779, 6.651, 9.831], [5.87, 5.018, 10.11], [3.351, 7.867, 7.556], [0.69, 3.065, 5.828], [9.98, 10.101, 7.331], [4.397, 5.188, 6.071], [4.927, 10.137, 9.708], [5.848, 9.028, 9.02], [7.932, 1.703, 11.731], [5.934, 4.643, 5.868], [2.359, 10.478, 5.805], [3.961, 5.355, 7.639], [3.424, 9.337, 5.383], [2.252, 0.192, 7.437], [2.692, 1.472, 5.21], [4.458, 0.77, 8.645], [8.807, 7.499, 6.529], [10.143, 7.243, 7.393], [4.354, 6.725, 5.456], [0.083, 8.43, 9.717], [8.396, 4.124, 10.389], [6.578, 2.555, 9.612], [9.003, 0.622, 8.113], [7.481, 0.161, 7.683], [3.442, 0.162, 12.637], [4.01, 4.791, 23.382], [5.16, 3.04, 23.806], [8.033, 8.388, 19.698], [5.646, 2.89, 18.494], [6.347, 9.291, 14.339], [0.391, 10.235, 18.222], [10.41, 3.05, 23.81], [1.603, 10.071, 20.115], [4.168, 6.662, 19.442], [1.606, 3.092, 20.2], [2.718, 3.048, 23.757], [5.844, 3.354, 16.32], [5.481, 4.791, 21.992], [6.717, 2.659, 20.196], [7.025, 4.548, 18.638], [5.48, 8.293, 21.99], [10.407, 10.049, 23.805], [5.433, 10.09, 18.392], [7.965, 10.047, 23.756], [8.007, 8.297, 21.798], [5.481, 1.294, 21.988], [9.571, 1.496, 18.046], [2.715, 10.044, 23.753], [9.306, 9.946, 19.465], [4.536, 2.048, 14.407], [2.759, 1.3, 21.798], [1.608, 1.33, 18.301], [2.758, 8.298, 21.793], [2.01, 4.237, 17.946], [5.157, 10.043, 23.803], [5.155, 6.541, 23.805], [4.126, 3.117, 19.881], [5.968, 6.298, 18.318], [1.346, 10.05, 22.28], [3.02, 1.291, 19.712], [8.008, 4.796, 21.801], [10.406, 6.546, 23.806], [9.315, 3.102, 19.937], [7.963, 6.55, 23.756], [5.569, 4.992, 14.454], [6.599, 3.044, 22.281], [8.176, 1.309, 19.635], [1.349, 3.05, 22.282], [4.122, 9.943, 19.884], [6.98, 6.57, 20.16], [8.01, 1.299, 21.8], [6.816, 10.1, 20.14], [7.967, 3.047, 23.757], [3.036, 4.853, 19.574], [4.008, 8.292, 23.379], [9.258, 8.296, 23.384], [8.558, 4.994, 19.771], [6.595, 6.543, 22.281], [9.261, 4.796, 23.385], [2.714, 6.548, 23.749], [4.013, 1.293, 23.381], [1.711, 6.444, 20.122], [0.393, 3.059, 18.564], [6.596, 10.045, 22.28], [0.23, 8.298, 21.994], [4.345, 1.304, 18.126], [7.326, 6.197, 16.793], [9.472, 6.919, 19.593], [4.592, 4.668, 17.911], [9.262, 1.299, 23.385], [2.747, 8.234, 19.633], [0.231, 1.302, 21.994], [2.759, 4.793, 21.796], [1.344, 6.547, 22.277], [6.548, 8.334, 18.278], [6.849, 1.149, 18.078], [0.229, 4.797, 21.992], [1.22, 6.319, 16.723], [9.644, 1.629, 15.643], [5.346, 2.512, 11.978], [4.652, 4.836, 16.048], [1.488, 4.672, 16.107], [4.193, 5.826, 12.226], [0.517, 3.034, 16.389], [0.698, 4.769, 14.498], [3.963, 8.134, 16.145], [4.817, 6.637, 16.507], [3.177, 7.596, 14.678], [7.456, 0.293, 13.736], [3.093, 4.454, 15.43], [1.058, 8.284, 18.392], [3.854, 1.855, 12.839], [2.56, 8.184, 12.21], [5.108, 9.492, 15.87], [3.864, 7.358, 13.038], [0.23, 0.012, 16.192], [3.587, 8.804, 17.715], [0.086, 6.762, 18.048], [8.695, 3.726, 14.56], [6.417, 3.166, 14.344], [5.396, 8.192, 13.046]]}, "structure_after_r2SCAN": {"cell_angstrom": [10.5, 10.5, 29.0], "elements": "O O O O O Si Si Si Si O Si Si O O O O O O O O Si Si O O Si Si O O O O Si O O Si Si O O Si O O Si Si Si Si O Si O O O O O O Si Si O O O Si O O O O O Si O O O O O Si O O Hf O Hf Hf Hf Hf O O O O O O O O O O O Hf O O O O O O O O O O O O O O Hf Hf Hf O O O O O Hf Hf Hf O O O O O Hf Hf Hf Hf Hf Hf O Hf O Hf Hf O O O O O Hf Hf O O Hf O O O O Po O Ge Ge O O O Ge O O O O O Ge O O Ge O O Ge O Po O", "tags": "011010011110010011100101011000111100001111111011100001110000000000111001221111211121211221222121121212211212212121211212122122221122111121222112111111111111111111111111", "positions_angstrom": [[1.5, 6.109, 8.524], [1.111, 10.09, 11.203], [7.746, 7.895, 15.217], [9.453, 1.032, 5.198], [9.231, 5.893, 14.832], [4.208, 8.184, 6.203], [9.647, 2.476, 5.992], [9.676, 4.556, 14.049], [8.351, 6.586, 15.982], [3.495, 9.461, 10.193], [7.101, 4.01, 9.436], [3.072, 6.487, 8.391], [7.533, 4.379, 7.894], [9.648, 4.901, 12.443], [8.498, 3.562, 5.579], [2.8, 2.696, 7.517], [2.263, 1.726, 9.797], [0.656, 3.698, 10.636], [9.275, 7.124, 17.244], [9.347, 2.106, 7.556], [7.524, 4.675, 6.308], [9.826, 4.624, 10.874], [7.769, 8.031, 7.636], [2.481, 2.62, 12.28], [6.704, 9.218, 7.666], [0.135, 6.94, 8.907], [10.033, 4.31, 18.204], [3.265, 4.152, 5.432], [8.193, 6.123, 5.923], [9.105, 8.671, 5.396], [2.143, 3.061, 10.748], [9.964, 0.902, 13.523], [9.484, 0.38, 9.637], [8.67, 0.387, 12.704], [9.963, 10.041, 5.709], [0.976, 9.902, 5.19], [5.645, 8.907, 6.481], [2.952, 1.328, 8.381], [5.823, 0.193, 10.835], [3.332, 4.071, 10.295], [4.37, 5.28, 10.617], [2.593, 9.552, 11.54], [10.191, 9.699, 10.539], [6.445, 1.665, 11.018], [9.907, 5.949, 9.939], [2.338, 2.895, 5.96], [9.096, 9.618, 11.761], [3.797, 6.583, 9.83], [5.884, 4.915, 10.077], [3.351, 7.867, 7.556], [0.69, 3.065, 5.828], [9.98, 10.101, 7.331], [4.397, 5.188, 6.071], [4.874, 10.082, 9.678], [5.83, 8.996, 8.999], [7.855, 1.525, 11.827], [5.934, 4.643, 5.868], [2.359, 10.478, 5.805], [3.961, 5.355, 7.639], [3.424, 9.337, 5.383], [2.252, 0.192, 7.437], [2.692, 1.472, 5.21], [4.458, 0.77, 8.645], [8.807, 7.499, 6.529], [10.143, 7.243, 7.393], [4.354, 6.725, 5.456], [0.029, 8.366, 9.688], [8.426, 4.005, 10.351], [6.63, 2.448, 9.611], [9.003, 0.622, 8.113], [7.481, 0.161, 7.683], [3.384, 0.029, 12.55], [4.11, 4.118, 23.302], [5.26, 2.367, 23.727], [8.127, 7.714, 19.599], [5.728, 2.265, 18.397], [6.429, 8.964, 14.401], [0.471, 9.576, 18.149], [10.51, 2.377, 23.731], [1.679, 9.419, 20.018], [4.222, 6.032, 19.374], [1.708, 2.429, 20.11], [2.818, 2.374, 23.677], [5.921, 2.812, 16.254], [5.58, 4.118, 21.913], [6.833, 2.048, 20.093], [7.083, 3.934, 18.498], [5.579, 7.62, 21.91], [10.506, 9.376, 23.726], [5.518, 9.463, 18.345], [8.065, 9.374, 23.676], [8.107, 7.624, 21.719], [5.581, 0.621, 21.908], [9.652, 0.849, 17.967], [2.815, 9.371, 23.673], [9.39, 9.287, 19.379], [4.622, 1.621, 14.334], [2.859, 0.626, 21.718], [1.685, 0.675, 18.21], [2.857, 7.625, 21.714], [2.041, 3.647, 17.87], [5.257, 9.37, 23.723], [5.255, 5.868, 23.725], [4.22, 2.481, 19.788], [6.003, 5.678, 18.248], [1.445, 9.376, 22.2], [3.107, 0.644, 19.63], [8.108, 4.122, 21.721], [10.506, 5.873, 23.727], [9.417, 2.431, 19.873], [8.063, 5.877, 23.676], [5.54, 4.516, 14.419], [6.699, 2.37, 22.201], [8.263, 0.65, 19.564], [1.449, 2.377, 22.202], [4.209, 9.306, 19.835], [7.045, 5.907, 20.065], [8.11, 0.626, 21.72], [6.922, 9.444, 20.056], [8.067, 2.374, 23.678], [3.106, 4.209, 19.503], [4.108, 7.619, 23.299], [9.358, 7.623, 23.304], [8.592, 4.293, 19.697], [6.695, 5.87, 22.202], [9.361, 4.123, 23.305], [2.814, 5.875, 23.669], [4.113, 0.62, 23.302], [1.777, 5.78, 20.033], [0.48, 2.416, 18.498], [6.696, 9.372, 22.201], [0.33, 7.625, 21.914], [4.431, 0.669, 18.057], [7.239, 5.639, 16.612], [9.544, 6.205, 19.609], [4.622, 4.044, 17.832], [9.362, 0.626, 23.305], [2.808, 7.587, 19.569], [0.331, 0.629, 21.914], [2.859, 4.12, 21.716], [1.444, 5.874, 22.198], [6.583, 7.687, 18.226], [6.944, 0.516, 17.986], [0.329, 4.124, 21.912], [1.146, 5.71, 16.637], [9.711, 1.018, 15.634], [5.311, 2.427, 11.93], [4.631, 4.276, 15.989], [1.479, 4.074, 16.035], [4.244, 5.7, 12.191], [0.576, 2.403, 16.308], [0.689, 4.184, 14.428], [4.002, 7.623, 16.12], [4.703, 6.066, 16.498], [3.192, 7.27, 14.617], [7.543, -0.002, 13.836], [3.086, 3.854, 15.359], [1.087, 7.62, 18.336], [3.853, 1.69, 12.81], [2.563, 8.052, 12.151], [5.224, 8.957, 15.962], [3.86, 7.218, 12.978], [0.234, -0.629, 16.081], [3.565, 8.262, 17.67], [0.1, 6.104, 18.036], [8.636, 3.361, 14.46], [6.496, 2.766, 14.305], [5.387, 8.066, 13.046]]}, "run_times": ["melt and quench of 2 cells with the learned potential PET-MAD, 64 runs (168 atoms): 3,401 to 5,595 s each on 4 vCPUs (AMD EPYC, Intel Xeon).", "r²SCAN relaxation, 128 runs (168 atoms): 415 to 2,333 s each on 16 vCPUs (AMD EPYC, Intel Xeon).", "HSE06 single point, 4 runs (168 atoms): 967 to 1,011 s each on 16 vCPUs (AMD EPYC)."]}